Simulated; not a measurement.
{"formula": "Hf2Pd", "space_group": "I4/mmm", "property": "core-level shift in X-ray photoemission", "of": {"line": "Hf 4f", "reference": "hafnium, in space group 194"}, "method": {"name": "r²SCAN without spin–orbit coupling, with a core electron lifted to the Fermi level on one atom in a supercell of 27 atoms, and the valence electrons relaxed (ΔSCF). Our own script subtracts the reference crystal's result", "program": "VASP 6.6.1", "known_error": "In our tests on 43 lines of metals it missed the measured shifts by 0.3 eV on average, and Pd's and Pt's in intermetallics were about 0.6 too high."}, "notes": ["A positive shift is a higher binding energy than the reference's. The initial-state part is from the level's depth in the ground state, and the screening part is positive where the hole is screened less well than in the reference. Satellites, vibrations and surfaces are left out.", "The level's depth is from the crystal's own cell, and the screening part from two runs of the supercell with the same settings, with the hole and without. There the hole's atom is a species of its own, and the others may have softer PAW files.", "The reference was calculated at its measured structure."], "values": {"binding_energy_from_the_fermi_level_eV": 14.19, "binding_energy_shift_eV": -0.01, "initial_state_part_eV": -0.08, "screening_part_eV": 0.06, "counted_from": "the Fermi level", "reference_counted_from": "the Fermi level"}, "structure": {"cell": {"a": 3.268, "c": 10.824}, "sites": [["Hf", "4e", 0, 0, 0.3419], ["Pd", "2a", 0, 0, 0]], "relaxed_in": "r²SCAN", "starting_structure": "a measured one from the Crystallography Open Database"}, "ground_state": {"method": "r²SCAN", "program": "our DFT code", "energy_above_hull_meV_per_atom": 0, "magnetic_order": "none"}, "run_times": {"this_property": ["VASP, r²SCAN ground state with its core levels, 2 runs: 29 s (2 atoms, 5,733 k-points) and 2.6 min (3 atoms, 3,888 k-points) on 16 vCPUs (AMD EPYC).", "VASP, r²SCAN ΔSCF core-level binding energy from a ground state and a core-hole run, 2 runs: 7.0 min (27 atoms, 75 k-points) and 8.0 min (36 atoms, 48 k-points) on 16 vCPUs (AMD EPYC).", "Together these used 4.8 vCPU-hours.", "Its runs, timed or not, include those on its reference."]}}